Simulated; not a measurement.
{"material": "ZrIr₃ on AlGaN₂(000-1)", "family": "contacts to nitride semiconductors", "design": {"semiconductor": "AlGaN2", "face": "(000-1)", "contact": "ZrIr3"}, "name": "ZrIr₃ on AlGaN₂(000-1)", "semiconductor": "AlGaN2", "semiconductor_face": "(000-1)", "contact": "ZrIr3", "contact_structure": "relaxed from COD 1523584", "contact_space_group": "Pm-3m", "spin": "none, so any magnetic order is left out", "terminating_element": null, "segregated_element": null, "method": "Periodic cells of alternating semiconductor and contact, each with two interfaces and its own orientation of the contact, which takes the strain. The learned potential PET-MAD chose each cell's endings and arrangement. Our DFT code then relaxed all but the semiconductor's middle in r²SCAN (PAW, 480 eV). A barrier joins r²SCAN's Fermi level to the bulk's HSE06 band edges through the electrostatic potential in that middle, with spin–orbit coupling in the valence edge. It is the named face's, and the interface energy is the mean of that face's and the opposite one's. The interface energy is against the bulk semiconductor and the strained contact, whose strain energy is the learned potential's, at the chemical potentials given, which are in the middle of any range that is left free, and against the pure element for any added atoms. That with no reservoir has each cell at the potentials that favour it least, of those that the two crystals allow with the difference between the two mixed elements held as given. A relaxation has settled once its forces are under 0.12 eV/Å and the next step promises under 0.03 eV, or once they are under 0.35 eV/Å and two steps have gained under 0.03 eV.", "check_against_measurements": {"summary": "This method failed its comparison with measurements on such contacts. Against published electron barriers of 13 contacts on GaN and AlN, it was 1.16 eV off (root mean square), though studies of n-type and p-type layers differ by more than that among themselves. Within one study, the difference between two contacts was 1.00 eV off, which is worse than the 0.42 eV of predicting none. AlGaN₂, BN, most compounds and interface energies are unchecked. That comparison came before the search was made to favour stoichiometric faces, and a rerun of most of its cases was still worse than predicting none. The calculated gaps of GaN and AlN are 3.15 and 5.61 eV, against a measured 3.43 (Liu et al., MRS Proceedings) and 6.02 (Physical Review B 82, 075208, 2010). So these values are this method's, and aren't known to be a real contact's.", "properties": {}}, "notes": ["across this face the ordered alloy is a stack of pure planes, and each face is tried with only three of its four endings, so which parent compound's layer the contact meets, and a surplus of up to a plane, needn't be a preference", "on this polar face the barrier is rough, as the potential's slope in the semiconductor's middle is followed in a straight line to the face", "every interface is clean and at 0 K; the search lets the outer 3 to 4 Å of each crystal mix, which for a reactive metal can take up most or all of the contact, as that may be only 11 Å thick", "the search is short and can miss the lowest arrangement, and the barriers have no image lowering or band bending", "the k-mesh is shifted to leave out the zone's centre, so states at a band's very edge aren't sampled; a negative barrier means that the Fermi level lies in the band, and its size is rough", "VASP supplied the band edges' small steps from the k-mesh to the true extrema, and the spin–orbit shift", "the two mixed elements' chemical potentials differ as the energies of formation of AlN and GaN do, or as nearly as the contact allows", "in choosing the cells, any more or less N than a stoichiometric face has was priced at whichever end of the semiconductor's range of chemical potentials favours it least", "AlGaN₂ is an ordered crystal, which stands for the alloy with equal parts", "the search could add or remove outer atoms, so the element that meets the contact needn't be the one that usually ends this face"], "electron_barrier_eV": 2.3, "hole_barrier_eV": 1.89, "hse06_band_gap_eV": 4.18, "interface_energy_J_per_m2": 1.63, "interface_energy_with_no_reservoir_J_per_m2": 2.24, "values_are": "means over the cells", "cells_without_a_result": 0, "barrier_standard_error_eV": 0.47, "barrier_standard_error_is": "from these cells' scatter", "chemical_potentials_against_the_elements_eV": {"Al": -2.6, "Ga": -0.65, "N": -0.65, "Zr": -1.61, "Ir": -0.54}, "cells": [{"contact_face": "(111)", "contact_strains_percent": [-2.6, -2.6], "area_angstrom2": 25.7, "formula": "Al14Ga15Ir18N27Zr6", "electron_barrier_eV": 2.77, "hole_barrier_eV": 1.41, "interface_energy_J_per_m2": 1.76, "rough_electron_barrier_at_the_opposite_face_eV": 1.98, "k_mesh": [6, 6, 1], "largest_force_eV_per_angstrom": 0.089, "relaxation_settled": true, "thickest_mixed_layer_angstrom": 0.0, "contact_atoms": 24, "contact_atoms_over_3.6_angstrom_from_the_semiconductors": 17, "structure_from_the_learned_potential": {"lattice_angstrom": [[4.718, 2.724, 0.0], [-4.718, 2.724, 0.0], [-3.177, -0.027, 38.748]], "species": ["Zr", "Ir", "Ir", "Ir", "Ir", "Ir", "Ir", "Zr", "Ga", "N", "Al", "Al", "N", "N", "Ga", "Ga", "Ga", "N", "N", "N", "Al", "Al", "Al", "N", "N", "N", "Ga", "Ga", "Ga", "N", "N", "N", "Al", "Al", "Al", "N", "N", "N", "Ga", "Ga", "Ga", "N", "N", "N", "Al", "Al", "Al", "N", "N", "N", "Ga", "Ga", "Ga", "N", "N", "N", "Al", "Al", "Al", "N", "N", "N", "Ga", "Ga", "Zr", "Ir", "Ir", "Ir", "Ir", "Ir", "Ir", "Zr", "Ir", "Zr", "Ir", "Ir", "Ir", "Zr", "Ir", "Ir"], "cartesian_positions_angstrom": [[3.168, 3.664, -15.298], [-1.542, 3.655, -15.268], [0.801, 5.024, -15.268], [0.814, 2.308, -15.262], [0.015, 0.919, -12.996], [2.371, 2.334, -12.975], [-2.301, 2.286, -12.98], [0.018, 3.663, -12.938], [-0.012, 0.096, -10.562], [0.002, 3.589, -10.111], [-1.638, 2.674, -10.509], [1.654, 2.692, -10.506], [-3.108, 3.65, -9.844], [3.107, 3.653, -9.804], [1.575, 0.907, -7.909], [3.145, 3.632, -7.884], [0.001, 3.627, -7.992], [0.005, -0.025, -7.288], [-1.555, 2.738, -7.277], [1.551, 2.73, -7.277], [-1.564, 2.729, -5.377], [0.003, -0.011, -5.382], [1.565, 2.726, -5.378], [-3.146, 3.63, -4.816], [-1.571, 0.905, -4.82], [0.0, 3.631, -4.801], [-3.145, 3.632, -2.846], [-1.573, 0.908, -2.846], [0.0, 3.632, -2.846], [-1.573, 2.724, -2.178], [0.0, 0.0, -2.178], [1.573, 2.724, -2.178], [-1.573, 2.724, -0.286], [0.0, 0.0, -0.286], [1.573, 2.724, -0.286], [-3.145, 3.632, 0.286], [-1.573, 0.908, 0.286], [0.0, 3.632, 0.286], [-3.145, 3.632, 2.252], [-1.573, 0.908, 2.252], [0.0, 3.632, 2.252], [-1.573, 2.724, 2.919], [0.0, 0.0, 2.919], [1.573, 2.724, 2.919], [-1.572, 2.723, 4.813], [0.0, 0.001, 4.813], [1.575, 2.725, 4.813], [-3.145, 3.632, 5.385], [-1.572, 0.908, 5.391], [0.0, 3.631, 5.385], [-3.146, 3.633, 7.346], [0.0, 3.632, 7.346], [3.146, 3.633, 7.358], [-1.574, 2.731, 8.012], [1.568, 2.722, 8.012], [-4.713, 2.722, 8.012], [-1.569, 2.668, 9.906], [1.624, 2.757, 9.906], [4.668, 2.752, 9.906], [3.146, 3.633, 10.488], [0.001, 3.633, 10.459], [-3.145, 3.633, 10.46], [1.57, 0.91, 12.343], [-0.001, 3.632, 12.347], [-1.572, 0.911, 14.056], [0.791, 2.265, 14.256], [-3.926, 2.279, 14.26], [-1.581, 3.632, 14.259], [2.369, 2.291, 16.522], [-2.349, 2.252, 16.525], [-0.022, 0.91, 16.523], [-0.002, 3.636, 16.6], [1.576, 3.636, 18.87], [1.568, 0.912, 18.833], [-0.791, 2.269, 18.87], [3.926, 2.277, 18.869], [-1.58, 3.642, 21.157], [-1.578, 0.914, 21.177], [-3.929, 2.275, 21.161], [0.779, 2.267, 21.16]]}, "structure_relaxed_in_r2scan": {"lattice_angstrom": [[4.718, 2.724, 0.0], [-4.718, 2.724, 0.0], [-3.148, -0.031, 38.753]], "species": ["Zr", "Ir", "Ir", "Ir", "Ir", "Ir", "Ir", "Zr", "Ga", "N", "Al", "Al", "N", "N", "Ga", "Ga", "Ga", "N", "N", "N", "Al", "Al", "Al", "N", "N", "N", "Ga", "Ga", "Ga", "N", "N", "N", "Al", "Al", "Al", "N", "N", "N", "Ga", "Ga", "Ga", "N", "N", "N", "Al", "Al", "Al", "N", "N", "N", "Ga", "Ga", "Ga", "N", "N", "N", "Al", "Al", "Al", "N", "N", "N", "Ga", "Ga", "Zr", "Ir", "Ir", "Ir", "Ir", "Ir", "Ir", "Zr", "Ir", "Zr", "Ir", "Ir", "Ir", "Zr", "Ir", "Ir"], "cartesian_positions_angstrom": [[3.166, 3.665, -15.29], [-1.554, 3.662, -15.274], [0.8, 5.023, -15.275], [0.805, 2.309, -15.27], [0.023, 0.915, -13.0], [2.371, 2.343, -12.973], [-2.302, 2.294, -12.981], [0.018, 3.662, -12.97], [-0.012, 0.082, -10.578], [0.004, 3.588, -10.064], [-1.63, 2.676, -10.51], [1.648, 2.694, -10.5], [-3.109, 3.648, -9.855], [3.114, 3.65, -9.813], [1.574, 0.907, -7.913], [3.146, 3.632, -7.894], [0.002, 3.63, -7.99], [0.005, -0.022, -7.285], [-1.555, 2.738, -7.276], [1.553, 2.73, -7.276], [-1.565, 2.73, -5.378], [0.002, -0.009, -5.382], [1.565, 2.726, -5.378], [-3.146, 3.631, -4.816], [-1.572, 0.907, -4.82], [0.0, 3.632, -4.802], [-3.145, 3.632, -2.846], [-1.573, 0.908, -2.846], [0.0, 3.632, -2.846], [-1.573, 2.724, -2.178], [0.0, 0.0, -2.178], [1.573, 2.724, -2.178], [-1.573, 2.724, -0.286], [0.0, 0.0, -0.286], [1.573, 2.724, -0.286], [-3.145, 3.632, 0.286], [-1.573, 0.908, 0.286], [0.0, 3.632, 0.286], [-3.145, 3.632, 2.252], [-1.573, 0.908, 2.252], [0.0, 3.632, 2.252], [-1.573, 2.724, 2.919], [0.0, 0.0, 2.919], [1.573, 2.724, 2.919], [-1.575, 2.724, 4.814], [-0.002, 0.001, 4.814], [1.571, 2.724, 4.814], [-3.148, 3.632, 5.385], [-1.575, 0.908, 5.387], [-0.002, 3.632, 5.382], [-3.15, 3.633, 7.348], [-0.004, 3.633, 7.344], [3.141, 3.633, 7.354], [-1.576, 2.73, 8.007], [1.562, 2.723, 8.008], [-4.718, 2.72, 8.007], [-1.575, 2.664, 9.903], [1.617, 2.759, 9.903], [4.657, 2.751, 9.902], [3.139, 3.633, 10.476], [-0.007, 3.633, 10.469], [-3.153, 3.633, 10.446], [1.565, 0.909, 12.316], [-0.011, 3.633, 12.351], [-1.578, 0.909, 14.124], [0.79, 2.256, 14.255], [-3.929, 2.286, 14.255], [-1.6, 3.632, 14.262], [2.372, 2.284, 16.527], [-2.346, 2.262, 16.534], [-0.022, 0.91, 16.542], [0.007, 3.634, 16.568], [1.581, 3.635, 18.855], [1.581, 0.912, 18.847], [-0.779, 2.272, 18.853], [3.942, 2.274, 18.856], [-1.553, 3.64, 21.164], [-1.561, 0.913, 21.165], [-3.918, 2.273, 21.172], [0.797, 2.271, 21.172]]}}, {"contact_face": "(100)", "contact_strains_percent": [-2.6, -6.3], "area_angstrom2": 42.8, "formula": "Al20Ga20Ir29N41Zr12", "electron_barrier_eV": 1.83, "hole_barrier_eV": 2.36, "interface_energy_J_per_m2": 1.5, "rough_electron_barrier_at_the_opposite_face_eV": 2.13, "k_mesh": [6, 4, 1], "largest_force_eV_per_angstrom": 0.088, "relaxation_settled": true, "thickest_mixed_layer_angstrom": 0.0, "contact_atoms": 41, "contact_atoms_over_3.6_angstrom_from_the_semiconductors": 29, "structure_from_the_learned_potential": {"lattice_angstrom": [[4.718, 2.724, 0.0], [-6.291, 5.448, 0.0], [-0.753, -0.869, 35.452]], "species": ["Ir", "Ir", "Ir", "Ir", "Ir", "Ir", "Ir", "Ir", "Ir", "Zr", "Zr", "Zr", "N", "Ga", "N", "Ga", "Ga", "Ga", "N", "N", "N", "Ga", "N", "Al", "Al", "Al", "Al", "Al", "N", "N", "N", "N", "N", "Ga", "Ga", "Ga", "Ga", "Ga", "N", "N", "N", "N", "N", "Al", "Al", "Al", "Al", "Al", "N", "N", "N", "N", "N", "Ga", "Ga", "Ga", "Ga", "Ga", "N", "N", "N", "N", "N", "Al", "Al", "Al", "Al", "Al", "N", "N", "N", "N", "N", "Ga", "Ga", "Ga", "Ga", "Ga", "N", "N", "N", "N", "N", "Al", "Al", "Al", "Al", "Al", "N", "N", "N", "N", "N", "Zr", "Zr", "Ir", "Ir", "Zr", "Ir", "Ir", "Ir", "Ir", "Ir", "Ir", "Zr", "Zr", "Zr", "Ir", "Ir", "Ir", "Ir", "Ir", "Ir", "Ir", "Ir", "Ir", "Zr", "Zr", "Zr", "Ir", "Ir", "Ir"], "cartesian_positions_angstrom": [[-3.748, 4.031, -12.659], [2.261, 4.459, -12.66], [1.193, 0.824, -12.62], [-1.399, 5.378, -12.632], [-0.077, 3.1, -12.637], [3.523, 2.176, -12.606], [-0.709, 1.254, -10.628], [0.459, 4.944, -10.689], [-3.236, 5.817, -10.573], [-1.847, 3.554, -10.568], [-0.893, 7.23, -10.573], [1.658, 2.617, -10.513], [-3.735, 3.943, -9.533], [3.279, 3.701, -8.169], [1.623, 2.749, -7.474], [0.022, 3.717, -8.084], [-4.647, 6.318, -8.031], [-3.236, 3.649, -7.706], [-1.559, 2.762, -7.342], [0.044, -0.025, -7.338], [-3.182, 5.461, -7.131], [-1.661, 6.28, -7.875], [-0.07, 5.42, -7.179], [-3.159, 5.464, -5.285], [-1.55, 2.718, -5.411], [-0.02, 5.426, -5.316], [0.007, 0.002, -5.407], [1.587, 2.734, -5.472], [-4.739, 6.383, -4.816], [-3.138, 3.618, -4.808], [-1.574, 6.37, -4.78], [3.145, 3.628, -4.857], [0.015, 3.607, -4.82], [-4.718, 6.356, -2.846], [-3.145, 3.632, -2.846], [-1.573, 6.356, -2.846], [3.145, 3.632, -2.846], [0.0, 3.632, -2.846], [-3.145, 5.448, -2.178], [-1.573, 2.724, -2.178], [0.0, 5.448, -2.178], [0.0, 0.0, -2.178], [1.573, 2.724, -2.178], [-3.145, 5.448, -0.286], [-1.573, 2.724, -0.286], [0.0, 5.448, -0.286], [0.0, 0.0, -0.286], [1.573, 2.724, -0.286], [-4.718, 6.356, 0.286], [-3.145, 3.632, 0.286], [-1.573, 6.356, 0.286], [3.145, 3.632, 0.286], [0.0, 3.632, 0.286], [-4.718, 6.356, 2.252], [-3.145, 3.632, 2.252], [-1.573, 6.356, 2.252], [3.145, 3.632, 2.252], [0.0, 3.632, 2.252], [-3.145, 5.448, 2.919], [-1.573, 2.724, 2.919], [0.0, 5.448, 2.919], [0.0, 0.0, 2.919], [1.573, 2.724, 2.919], [-3.143, 5.449, 4.812], [-1.573, 2.725, 4.806], [-0.0, 5.451, 4.809], [0.003, -0.003, 4.809], [1.574, 2.723, 4.806], [-4.719, 6.356, 5.391], [-3.145, 3.632, 5.391], [-1.573, 6.355, 5.4], [3.147, 3.632, 5.384], [0.001, 3.632, 5.384], [0.004, 3.641, 7.332], [3.154, 3.632, 7.332], [1.569, 0.906, 7.347], [-3.15, 3.631, 7.347], [-1.576, 6.355, 7.366], [1.576, 2.733, 8.008], [-1.565, 2.725, 8.008], [-3.158, 5.442, 8.023], [-0.004, 0.007, 8.027], [0.003, 5.444, 8.027], [1.6, 2.746, 9.875], [-1.54, 2.737, 9.875], [-3.168, 5.435, 9.911], [-0.004, 0.001, 9.924], [-0.002, 5.444, 9.923], [-1.587, 6.348, 10.434], [3.144, 3.649, 10.502], [0.014, 3.622, 10.503], [1.567, 0.928, 10.51], [-3.132, 3.618, 10.51], [1.098, 1.575, 12.556], [-2.81, 2.892, 12.556], [3.302, 3.236, 12.613], [-0.267, 3.968, 12.616], [-1.627, 6.324, 12.6], [-3.454, 6.76, 14.588], [-2.168, 4.524, 14.591], [-5.817, 5.394, 14.596], [0.19, 5.885, 14.599], [-0.851, 2.235, 14.638], [1.509, 3.595, 14.639], [-2.682, 2.683, 16.675], [0.982, 1.787, 16.671], [-1.635, 6.321, 16.717], [-0.329, 4.053, 16.66], [3.346, 3.14, 16.658], [-3.994, 4.96, 16.632], [-0.85, 2.234, 18.713], [-3.472, 6.774, 18.711], [0.204, 5.869, 18.72], [-2.162, 4.504, 18.722], [1.509, 3.595, 18.715], [-5.826, 5.413, 18.718], [-2.679, 2.688, 20.758], [0.979, 1.778, 20.753], [-1.636, 6.325, 20.764], [-0.324, 4.056, 20.765], [3.34, 3.136, 20.769], [-3.989, 4.966, 20.767]]}, "structure_relaxed_in_r2scan": {"lattice_angstrom": [[4.718, 2.724, 0.0], [-6.291, 5.448, 0.0], [-0.777, -0.827, 35.516]], "species": ["Ir", "Ir", "Ir", "Ir", "Ir", "Ir", "Ir", "Ir", "Ir", "Zr", "Zr", "Zr", "N", "Ga", "N", "Ga", "Ga", "Ga", "N", "N", "N", "Ga", "N", "Al", "Al", "Al", "Al", "Al", "N", "N", "N", "N", "N", "Ga", "Ga", "Ga", "Ga", "Ga", "N", "N", "N", "N", "N", "Al", "Al", "Al", "Al", "Al", "N", "N", "N", "N", "N", "Ga", "Ga", "Ga", "Ga", "Ga", "N", "N", "N", "N", "N", "Al", "Al", "Al", "Al", "Al", "N", "N", "N", "N", "N", "Ga", "Ga", "Ga", "Ga", "Ga", "N", "N", "N", "N", "N", "Al", "Al", "Al", "Al", "Al", "N", "N", "N", "N", "N", "Zr", "Zr", "Ir", "Ir", "Zr", "Ir", "Ir", "Ir", "Ir", "Ir", "Ir", "Zr", "Zr", "Zr", "Ir", "Ir", "Ir", "Ir", "Ir", "Ir", "Ir", "Ir", "Ir", "Zr", "Zr", "Zr", "Ir", "Ir", "Ir"], "cartesian_positions_angstrom": [[-3.734, 3.984, -12.647], [2.294, 4.425, -12.649], [1.231, 0.79, -12.627], [-1.381, 5.332, -12.625], [-0.053, 3.058, -12.634], [3.567, 2.139, -12.603], [-0.661, 1.214, -10.59], [0.475, 4.912, -10.67], [-3.2, 5.786, -10.557], [-1.816, 3.498, -10.544], [-0.861, 7.2, -10.558], [1.697, 2.6, -10.496], [-3.696, 3.911, -9.536], [3.271, 3.715, -8.141], [1.613, 2.764, -7.462], [0.022, 3.742, -8.104], [-4.681, 6.326, -8.032], [-3.253, 3.662, -7.698], [-1.562, 2.781, -7.341], [0.026, -0.017, -7.319], [-3.206, 5.474, -7.13], [-1.686, 6.287, -7.903], [-0.089, 5.43, -7.175], [-3.165, 5.47, -5.293], [-1.554, 2.729, -5.419], [-0.029, 5.432, -5.324], [0.004, 0.005, -5.408], [1.582, 2.739, -5.475], [-4.741, 6.389, -4.808], [-3.143, 3.624, -4.8], [-1.58, 6.374, -4.775], [3.142, 3.635, -4.85], [0.012, 3.613, -4.814], [-4.718, 6.356, -2.846], [-3.145, 3.632, -2.846], [-1.573, 6.356, -2.846], [3.145, 3.632, -2.846], [0.0, 3.632, -2.846], [-3.145, 5.448, -2.178], [-1.573, 2.724, -2.178], [0.0, 5.448, -2.178], [0.0, 0.0, -2.178], [1.573, 2.724, -2.178], [-3.145, 5.448, -0.286], [-1.573, 2.724, -0.286], [0.0, 5.448, -0.286], [0.0, 0.0, -0.286], [1.573, 2.724, -0.286], [-4.718, 6.356, 0.286], [-3.145, 3.632, 0.286], [-1.573, 6.356, 0.286], [3.145, 3.632, 0.286], [0.0, 3.632, 0.286], [-4.718, 6.356, 2.252], [-3.145, 3.632, 2.252], [-1.573, 6.356, 2.252], [3.145, 3.632, 2.252], [0.0, 3.632, 2.252], [-3.145, 5.448, 2.919], [-1.573, 2.724, 2.919], [0.0, 5.448, 2.919], [0.0, 0.0, 2.919], [1.573, 2.724, 2.919], [-3.145, 5.448, 4.81], [-1.574, 2.724, 4.808], [-0.002, 5.45, 4.809], [0.001, -0.003, 4.809], [1.572, 2.722, 4.808], [-4.718, 6.354, 5.387], [-3.147, 3.632, 5.387], [-1.575, 6.355, 5.397], [3.146, 3.631, 5.381], [-0.0, 3.633, 5.381], [0.0, 3.639, 7.333], [3.152, 3.628, 7.333], [1.57, 0.901, 7.344], [-3.152, 3.633, 7.344], [-1.579, 6.352, 7.364], [1.572, 2.725, 7.99], [-1.572, 2.722, 7.991], [-3.156, 5.441, 8.027], [-0.0, 0.001, 8.018], [0.001, 5.446, 8.018], [1.589, 2.736, 9.865], [-1.552, 2.728, 9.866], [-3.168, 5.434, 9.926], [-0.001, -0.002, 9.918], [-0.0, 5.445, 9.919], [-1.584, 6.348, 10.457], [3.142, 3.638, 10.454], [0.005, 3.623, 10.455], [1.562, 0.926, 10.518], [-3.134, 3.611, 10.517], [1.122, 1.556, 12.58], [-2.816, 2.915, 12.579], [3.28, 3.282, 12.535], [-0.241, 3.92, 12.535], [-1.615, 6.335, 12.615], [-3.442, 6.761, 14.605], [-2.151, 4.531, 14.599], [-5.825, 5.395, 14.608], [0.186, 5.886, 14.609], [-0.854, 2.235, 14.64], [1.506, 3.594, 14.636], [-2.68, 2.688, 16.694], [0.983, 1.785, 16.693], [-1.626, 6.325, 16.743], [-0.32, 4.048, 16.683], [3.34, 3.146, 16.676], [-3.988, 4.965, 16.645], [-0.848, 2.237, 18.751], [-3.468, 6.775, 18.749], [0.209, 5.874, 18.756], [-2.158, 4.512, 18.749], [1.51, 3.597, 18.744], [-5.82, 5.415, 18.748], [-2.678, 2.69, 20.812], [0.981, 1.777, 20.81], [-1.631, 6.329, 20.815], [-0.322, 4.053, 20.82], [3.34, 3.136, 20.808], [-3.981, 4.97, 20.821]]}}], "notes_on_the_results": {"notes": ["the search could add or remove atoms at the chemical potentials given, as if from a reservoir, and the interface energy includes what that gained; had the two crystals been their only source, with pure elements left over or the alloy's proportions shifted, the same cells would give 2.24 J/m², or less if those elements reacted in turn"]}, "run_times": ["structure search with the learned potential PET-MAD, 2 runs (80 to 122 atoms): 463 to 474 s each on 16 vCPUs (AMD EPYC, Intel Xeon).", "r²SCAN relaxation in our DFT code, 2 runs (80 to 122 atoms): 108 to 223 s each on 16 vCPUs (AMD EPYC).", "r²SCAN single point in our DFT code (80 atoms): 241 s on 16 vCPUs (AMD EPYC).", "r²SCAN single point in our DFT code (122 atoms): 116 s on 16 vCPUs (AMD EPYC)."]}